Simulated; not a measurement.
{"formula": "NiCr(PO4)2", "space_group": "P2_1/m", "property": "electric field gradients and quadrupole couplings", "method": {"name": "r²SCAN+U (U = 2.4 eV on Ni and 1 eV on Cr)", "program": "our DFT code", "known_error": "In our tests on 74 crystals, none a known magnet or with a U, 83 quadrupole couplings lay typically 10% from the measured ones, but small ones can be far off, and in four salts with nearly degenerate d orbitals Fe's Mössbauer splittings were mostly 1.6 to 3 times too large."}, "notes": ["The gradients are for atoms at rest. Vzz is the tensor's principal value of largest size. A coupling is the size of eQVzz/h, for the isotope's tabulated quadrupole moment Q (Stone, IAEA, INDC(NDS)-0833, 2021). A site's number counts its element's sites in the structure's order.", "The gradient at Ni is less sure than the known error says. In our repeats of gradients over 0.3 × 10²¹ V/m² that passed our other checks, our DFT code's and VASP's sizes differed by over a quarter at 17 of 48 sites of Ni and 12 of 44 of Ir, against 4% of all others.", "The remaining notes are on the crystal's structure and ground state.", "In our tests on oxides, the gap in r²SCAN with a U missed measured ones by 0.5 eV on average, and was about as often too wide as too narrow.", "r²SCAN+U can choose the wrong magnetic order, or give one to a crystal that really has none."], "caution": "Some of these results are doubtful; see the notes after them.", "values": {"sites": {"Ni": {"Vzz_1e21_V_per_m2": -6.26, "asymmetry": 0.08, "isotope": "61Ni", "quadrupole_coupling_size_MHz": 24.5, "highest_NQR_line_MHz": 12.3}, "Cr": {"Vzz_1e21_V_per_m2": 5.97, "asymmetry": 0.72, "isotope": "53Cr", "quadrupole_coupling_size_MHz": 21.7, "highest_NQR_line_MHz": 11.7}, "P1": {"Vzz_1e21_V_per_m2": -2.47, "asymmetry": 0.22}, "P2": {"Vzz_1e21_V_per_m2": -3.92, "asymmetry": 0.49}, "O1": {"Vzz_1e21_V_per_m2": 9.9, "asymmetry": 0.65, "Vzz_axis": "at 13° to its shortest bond (to P)", "isotope": "17O", "quadrupole_coupling_size_MHz": 6.13, "highest_NQR_line_MHz": 1.72}, "O2": {"Vzz_1e21_V_per_m2": 9.04, "asymmetry": 0.49, "Vzz_axis": "at 14° to its shortest bond (to P)", "isotope": "17O", "quadrupole_coupling_size_MHz": 5.59, "highest_NQR_line_MHz": 1.61}, "O3": {"Vzz_1e21_V_per_m2": -9.64, "asymmetry": 0.96, "Vzz_axis": "at 87° to its shortest bond (to P)", "isotope": "17O", "quadrupole_coupling_size_MHz": 5.97, "highest_NQR_line_MHz": 1.59}, "O4": {"Vzz_1e21_V_per_m2": 9.18, "asymmetry": 0.14, "Vzz_axis": "along c (towards a neighbouring P)", "isotope": "17O", "quadrupole_coupling_size_MHz": 5.69, "highest_NQR_line_MHz": 1.7}, "O5": {"Vzz_1e21_V_per_m2": -8.37, "asymmetry": 0.58, "isotope": "17O", "quadrupole_coupling_size_MHz": 5.18, "highest_NQR_line_MHz": 1.47}, "O6": {"Vzz_1e21_V_per_m2": 8.95, "asymmetry": 0.95, "Vzz_axis": "at 16° to its shortest bond (to P)", "isotope": "17O", "quadrupole_coupling_size_MHz": 5.54, "highest_NQR_line_MHz": 1.48}}}, "structure": {"cell": {"a": 4.744, "b": 5.689, "c": 9.749, "beta": 88.81}, "sites": [["Ni", "2e", 0.048, 0.25, 0.2319], ["Cr", "2e", 0.4677, 0.25, 0.7288], ["P", "2e", 0.5845, 0.25, 0.4078], ["P", "2e", 0.8813, 0.25, 0.9061], ["O", "2e", 0.1949, 0.25, 0.8676], ["O", "2e", 0.2708, 0.25, 0.3975], ["O", "2e", 0.6565, 0.25, 0.5627], ["O", "2e", 0.8383, 0.25, 0.0574], ["O", "4f", 0.2765, 0.5447, 0.1692], ["O", "4f", 0.2655, 0.5374, 0.6642]], "relaxed_in": "r²SCAN+U (U = 2.4 eV on Ni and 1 eV on Cr)", "starting_structure": "a calculated one from the Materials Project"}, "ground_state": {"method": "r²SCAN+U", "program": "our DFT code", "energy_above_hull_meV_per_atom": 66, "magnetic_order": "antiferromagnetic"}, "notes_on_the_results": {"notes": ["By Löwdin's projections, O1's p orbital along the axis of Vzz holds 1.53 electrons, and the two across it 1.74 each on average; O3's p orbital along the axis of Vzz holds 1.81 electrons, and the two across it 1.58 each on average; O4's p orbital along the axis of Vzz holds 1.58 electrons, and the two across it 1.77 each on average. These counts move charge from anions to cations, so they compare only between sites with like neighbours, and to about 0.03 electron. They can explain a change of tens of percent in a gradient, but no smaller one.", "The gradients are those of the magnetic state, whose order, uneven filling of the orbitals or slight distortion can give a site a gradient or an asymmetry that the structure's symmetry forbids. Where it makes a site's atoms differ, the largest is given. Vzz runs from −8.37 to −7.43 at O5. An NQR line leaves out the hyperfine field of that order, which would split it.", "Where the asymmetry is near 1, Vzz's sign and axis say little.", "The remaining notes are on the crystal's structure and ground state.", "In its magnetic order, a distortion shifts atoms by up to 0.04 Å, which is averaged out in the structure that is given.", "The electrons with a U may settle in several states, and this is the lowest that a search found in this cell."]}, "run_times": {"this_property": ["Our DFT code, r²SCAN+U single point with electric field gradients (48 atoms, 72 k-points, spin-polarised): 64 s on 16 vCPUs (AMD EPYC).", "Our DFT code, r²SCAN+U single point (48 atoms, 72 k-points, spin-polarised): 74 s on 16 vCPUs (AMD EPYC).", "Together these used 37 vCPU-minutes."]}}